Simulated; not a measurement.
{"formula": "Ta5W4Cu", "space_group": "P4/mmm", "property": "Bader charges", "method": {"name": "r²SCAN, with Bader's analysis of the density", "program": "our DFT code", "known_error": "In our tests on over 100 crystals, our DFT code's and VASP's mean charges of an element differed by 0.01 e in the median, and by about 0.3 e at most, in perchlorates, where our DFT code's match a calculation with all the electrons."}, "notes": ["Sites are numbered by element in the order of the structure's list, and are given only where an element's atoms differ by 0.05 e or more.", "A Bader charge is not an oxidation state: in a salt it's usually smaller, and in an alloy it also counts how the atoms share the space.", "Our own script averages the atoms' charges, and gives any maximum of the density on a bond between two like atoms of a non-metal or metalloid to those atoms.", "Electrons between the atoms, as in an electride, count as an atom's unless the density has a maximum there.", "The values leave out spin–orbit coupling."], "structure": {"cell": {"a": 3.236, "c": 15.735}, "sites": [["Ta", "1a", 0, 0, 0], ["Ta", "2g", 0, 0, 0.2052], ["Ta", "2g", 0, 0, 0.4053], ["W", "2h", 0.5, 0.5, 0.1019], ["W", "2h", 0.5, 0.5, 0.3078], ["Cu", "1d", 0.5, 0.5, 0.5]], "relaxed_in": "r²SCAN", "starting_structure": "a calculated one from the Alexandria database"}, "values": {"mean_charges_e": {"Ta": 0.74, "W": -0.71, "Cu": -0.84}, "charges_of_unlike_sites_e": {"Ta1": 0.7, "Ta2": 0.72, "Ta3": 0.78}, "mean_basin_volumes_Å3": {"Ta": 14.9, "W": 18.9, "Cu": 14.7}}, "ground_state": {"method": "r²SCAN", "program": "our DFT code", "energy_above_hull_meV_per_atom": 51, "magnetic_order": "none"}, "run_times": {"this_property": ["Our DFT code, r²SCAN single point with Bader charges (10 atoms, 512 k-points): 51 s on 4 vCPUs (AMD EPYC)."]}}